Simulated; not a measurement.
{"formula": "Cu2(OH)3Cl", "space_group": "P2_1/c", "property": "a calculation that gave no result", "of": {"calculation": "magnetocrystalline anisotropy", "settings": {"functional": "r2SCAN", "self-consistent": false}}, "method": {"name": "magnetocrystalline anisotropy, for the crystal as relaxed in r²SCAN+U (U = 3 eV on Cu)", "program": "dft"}, "notes": ["The remaining notes are on the crystal's structure and ground state.", "In our tests on ten oxides and oxychlorides of divalent Cu, the gap in r²SCAN with a U missed measured ones by 0.4 eV on average, and was from 1.0 too narrow to 0.4 too wide.", "r²SCAN+U can choose the wrong magnetic order, or give one to a crystal that really has none."], "caution": "The crystal's structure or ground state is in some doubt; see the notes after the results.", "structure": {"cell": {"a": 6.155, "b": 6.852, "c": 10.05, "beta": 117.01}, "sites": [["Cu", "2a", 0, 0, 0], ["Cu", "2b", 0.5, 0, 0], ["Cu", "4e", 0.0098, 0.2338, 0.2521], ["O", "4e", 0.1445, 0.5201, 0.7246], ["O", "4e", 0.2173, 0.6772, 0.4607], ["O", "4e", 0.262, 0.2089, 0.9507], ["H", "4e", 0.2649, 0.7099, 0.0278], ["H", "4e", 0.3023, 0.1854, 0.5224], ["H", "4e", 0.3225, 0.5216, 0.77], ["Cl", "4e", 0.3079, 0.5066, 0.1911]], "relaxed_in": "r²SCAN+U (U = 3 eV on Cu)", "starting_structure": "a measured one from the Crystallography Open Database"}, "ground_state": {"method": "r²SCAN+U", "program": "dft", "energy_above_hull_meV_per_atom": 0, "magnetic_order": "antiferromagnetic", "kind_of_order_is_decided_in_this_method": false}, "notes_on_the_results": {"notes": ["The anisotropy is not settled, since second variation couldn't be solved, and self-consistent runs alone aren't made for an order of so low a symmetry. The finest k-mesh has 30 points, with a smearing of 0.05 eV.", "The remaining notes are on the crystal's structure and ground state.", "The magnetic order is undecided, since the lowest states are too close to rank with confidence.", "The gap depends on the order: in r²SCAN+U and on the same k-points, another state, with a net moment of 0.5 μB per formula unit, has a gap that is 0.10 eV narrower."]}, "run_times": {"this_calculation": ["r²SCAN single point with force-theorem magnetic anisotropy, stopped by an error (36 atoms, 30 k-points, spin-polarised): 98 s on 16 vCPUs (Intel Xeon).", "r²SCAN single point (36 atoms, 30 k-points, spin-polarised): 65 s on 16 vCPUs (Intel Xeon).", "pymatgen, Ewald sums of magnetic dipoles: 1 s on 4 vCPUs (AMD EPYC).", "Together these used 44 vCPU-minutes."]}}